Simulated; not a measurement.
{"formula": "MgCr2O4", "space_group": "Cmcm", "property": "relaxed structure and ground state", "method": {"name": "vdW-DF-cx", "program": "VASP 6.6.1", "in_general": "The crystal is relaxed with density functional theory in VASP, a plane-wave PAW code, using vdW-DF-cx, a nonlocal van der Waals functional, with spin. DFT starts from a learned potential's guess (PET-MAD or PET-OMat) where that lies near the starting structure, and from the starting structure too where the guess goes far. A few collinear magnetic orders are tried wherever a moment survives, and the relaxation keeps the starting symmetry unless such an order lowers it. All this is at 0 K, for perfectly ordered crystals, without zero-point energy, spin–orbit coupling or a Hubbard U. VASP gives the energies, forces and stresses, and our own optimiser moves the atoms and the cell, with the stress corrected for the finite cutoff.", "caveats": ["This functional's exchange is a GGA's, which makes a magnetic insulator's gap far too narrow, or closes it. In our test rev-vdW-DF2 gave NiCl₂ 1.0 eV, where HSE06 gave 4.2."]}, "notes": ["This functional's exchange is a GGA's, which makes a magnetic insulator's gap far too narrow, or closes it. In our test rev-vdW-DF2 gave NiCl₂ 1.0 eV, where HSE06 gave 4.2."], "structure": {"cell": {"a": 2.8, "b": 9.531, "c": 9.684}, "sites": [["Mg", "4c", 0, 0.1127, 0.25], ["Cr", "8f", 0, 0.3665, 0.0721], ["O", "4a", 0, 0, 0], ["O", "4c", 0, 0.4595, 0.25], ["O", "8f", 0, 0.2732, 0.6148]], "relaxed_in": "vdW-DF-cx", "starting_structure": "a calculated one from the Materials Project", "before_relaxation": {"space_group": "Cmcm", "cell": {"a": 2.926, "b": 9.672, "c": 9.829}, "sites": [["Mg", "4c", 0, 0.1092, 0.25], ["Cr", "8f", 0, 0.3668, 0.0717], ["O", "4a", 0, 0, 0], ["O", "4c", 0, 0.4633, 0.25], ["O", "8f", 0, 0.2703, 0.6136]]}}, "values": {"volume_Å3_per_atom": 9.23, "density_g_per_cm3": 4.94, "formation_energy_eV_per_atom": -2.251, "band_gap_eV": 1.42, "least_direct_gap_eV": 1.48, "magnetic_order": "antiferromagnetic", "net_spin_moment_μB_per_formula_unit": 0.0, "largest_atomic_spin_moment_μB": 2.24}, "notes_on_the_results": {"notes": ["Relaxed MgCr₂O₄: space group Cmcm, 14 atoms in the primitive cell, 9.23 Å³ per atom, 4.94 g/cm³", "Neighbours: Mg has 8 O (2 at 2.02, 4 at 2.20 and 2 at 2.65 Å). Cr has 6 O (1 at 1.94, 2 at 1.98 and 3 at 2.02 Å) [CrO₆ octahedron, angles 84 to 97°]. O1 has 4 Cr at 2.02 Å and 2 Mg at 2.65 Å. O2 has 2 Cr at 1.94 Å and 2 Mg at 2.02 Å. O3 has 3 Cr (2 at 1.98 and 1 at 2.02 Å) and 2 Mg at 2.20 Å. The shortest Mg–Mg distance is 2.80 Å, Cr–Cr 2.80 Å and Mg–Cr 2.97 Å.", "Formation energy: −2.251 eV per atom, from hcp Mg (space group P6_3/mmc), antiferromagnetic bcc Cr (space group Im-3m) and O₂ molecules.", "Magnetism: antiferromagnetic, with no net moment. Spins are opposed in all of the Cr–Cr pairs at 2.80 Å and in none at 2.90 Å. The pairs that O bridges at over 140° are Cr–O–Cr at 4.03 Å (180°), all opposed. The moments within atomic spheres, whose radii are about 0.4 of each atom's shortest bond and so grow with it, are Cr ±2.24, O2 ±0.03 μB.", "This is the lowest state found from 14 collinear starts. On the structure relaxed from parallel spins, rougher runs with fewer k-points give the states these energies in meV per Cr, by the share of Cr–Cr pairs that are opposed: all at 2.88 Å, none at 3.43 Å and none at 4.08 Å, −105; this order (2/3 at 2.88 Å, none at 3.43 Å and all at 4.08 Å), −102; all at 2.88 Å, all at 3.43 Å and none at 4.08 Å, −100; 2/3 at 2.88 Å, all at 3.43 Å and all at 4.08 Å, −98; parallel, 0. With each relaxed and with the full k-points, this state lies 132 meV per Cr below parallel spins. The order that is lowest in the list ends 3.0 meV per Cr above this one. The list leaves out further states, from −66 up.", "This order strains the crystal by up to 0.3% and shifts atoms by up to 0.02 Å, which is averaged out in the structure above.", "Band gap (vdW-DF-cx): 1.42 eV, indirect. The least direct gap is 1.48 eV. That is in the zone of the magnetic cell, which is twice as large as the crystal's primitive cell and folds its bands."]}, "run_times": {"this_calculation": ["VASP, vdW-DF-cx single point, 10 runs (14 atoms): from 47 s (80 k-points, light settings) to 3.9 min (225 k-points, spin-polarised) on 16 vCPUs, summing to 20 min.", "VASP, vdW-DF-cx single point, 11 runs (28 atoms, spin-polarised): from 2.1 min (40 k-points, light settings) to 10 min (96 k-points) on 32 vCPUs, summing to 50 min.", "The learned potential PET-OMat, finite-difference Hessian to precondition DFT's relaxation, 4 runs: from 12 s (14 atoms) to 17 s (28 atoms) on 4 vCPUs (AMD EPYC), summing to 63 s.", "VASP, vdW-DF-cx relaxation (14 atoms, 80 k-points, spin-polarised, 4 steps): 5.4 min on 16 vCPUs (Intel Xeon).", "VASP, vdW-DF-cx relaxation, 3 runs (28 atoms, 18 k-points, spin-polarised): from 8.4 min (4 steps) to 12 min (5 steps) on 32 vCPUs, summing to 32 min.", "VASP, vdW-DF-cx single point with band energies (28 atoms, 96 k-points, bands at 158 k-points, spin-polarised): 39 min on 32 vCPUs (AMD EPYC).", "Together these used 72 vCPU-hours."]}}